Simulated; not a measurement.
{"formula": "Cr2B3", "space_group": "Cmcm", "property": "optical response and colour of a metal", "method": {"name": "r²SCAN", "program": "dft", "known_error": "In our tests on 21 metals, its reflectance near 633 nm missed the measured one by 4 percentage points in the median, but by 19 to 28 in copper, TiN and AuAl₂, and in an earlier test by 38 in VN."}, "notes": ["The spectrum is that of independent particles, without local fields or spin–orbit coupling. The free electrons' damping isn't calculated, but taken as 0.1 eV. The transitions between bands are smeared by 0.1 eV, and their lifetimes, which would smooth peaks and dips, are left out.", "A reflectance is a flat surface's at normal incidence, and the colour is that of its mirror reflection in daylight. They and ε are means over polarisations. The film is free-standing and has that mean ε, and the sunlight is AM1.5G. The sphere is far smaller than the wavelength, and a value for a range is a mean over photon energy.", "These are the figures of the magnetic order that is given, and can change much with that order. The plasma energy and colour can be far off if the moments are false. Its magnetic order, with its orbitals, has less symmetry than the structure, and so adds to any difference between polarisations. Domains, or warmth, would average that part out.", "The lowest plasmon is taken as the first energy at which ε₁ rises through zero with an ε₂ under 2, or under 5 if that zero is sharp.", "The remaining notes are on the crystal's structure and ground state.", "r²SCAN puts the magnetic metals Cr, Fe and Co too low in energy beside many of their compounds, so one that has been made can seem unstable, most of all where that element is among its competing phases.", "r²SCAN can give a metal moments that are too large, or that the real one lacks, and can choose the wrong order."], "caution": "The crystal's structure or ground state is in some doubt; see the notes after the results.", "values": {"unscreened_plasma_energy_of_free_electrons_eV": 2.35, "least_unscreened_plasma_energy_over_polarisations_eV": 1.87, "polarisation_of_plasmon_and_onset": "along a", "lowest_plasmon_eV": null, "interband_onset_eV": null, "reflectance_percent": {"450 nm": 50, "550 nm": 53, "633 nm": 56, "650 nm": 56}, "permittivity_at_633_nm": {"ε1": -0.31, "ε2": 23}, "interband_ε2": {"0.5 eV": 90, "0.75 eV": 63, "1 eV": 46, "1.25 eV": 35, "1.5 eV": 26, "2 eV": 22, "3 eV": 13, "5 eV": 11}, "plasmonic_quality_−ε1/ε2_at_633_nm": 0.01, "colour_CIELAB": {"L*": 78, "a*": 1, "b*": 3, "C*": 4}, "sunlight_absorbed_by_an_opaque_piece_percent": 42, "daylight_through_a_10_nm_film_percent": 23, "width_of_hyperbolic_range_eV": 0.0, "absorption_of_a_small_sphere_in_water_um2_per_um3": {"400 to 700 nm": 15, "700 to 1350 nm": 4.6}, "mean_interband_ε2_from_800_to_2500_nm": 49}, "structure": {"cell": {"a": 3.011, "b": 18.015, "c": 2.935}, "sites": [["Cr", "4c", 0, 0.0731, 0.25], ["Cr", "4c", 0, 0.7964, 0.25], ["B", "4c", 0, 0.3813, 0.25], ["B", "4c", 0, 0.4762, 0.25], ["B", "4c", 0, 0.6722, 0.25]], "relaxed_in": "r²SCAN", "starting_structure": "a measured one from the Crystallography Open Database"}, "ground_state": {"method": "r²SCAN", "program": "dft", "energy_above_hull_meV_per_atom": 12, "magnetic_order": "antiferromagnetic"}, "notes_on_the_results": {"notes": ["The free electrons' plasma energy is 2.35 eV (3.0 along a, 1.9 along b and 2.0 along c). The plasmon is given for light polarised along a, where the crystal conducts best. That polarisation's ε₁ first rises through zero at 1.66 eV, but with an ε₂ of 24 that is too damped to count as a plasmon. That polarisation has no plasmon up to 24 eV.", "For light polarised along a, the ε₂ of the transitions between bands is already over 1 at 0.3 eV, the lowest energy that is looked at, so no onset is given.", "At 633 nm, by axis, ε is 0.42 + 23i along a, 1.3 + 24i along b and −2.6 + 21i along c.", "The absorption of a small sphere of it in water has no strong, clear peak between 0.5 and 5 eV, but rises to 42 μm² per μm³ by 5 eV. The sphere's plasmon needs ε₁ near −3.5 and a small ε₂.", "From 4.65 eV to 5.88 eV, ε₁ is negative for one polarisation and positive for another, and that is the widest of several such stretches. But to count as hyperbolic it has to be larger in size than ε₂ in both, and no such range is 0.05 eV wide. Within that stretch it comes nearest at 5.55 eV, where ε is −0.36 + 9.5i along a, −0.57 + 9.8i along b and 0.61 + 10i along c.", "The remaining notes are on the crystal's structure and ground state.", "In its magnetic order, a distortion strains the crystal by up to 0.2% and shifts atoms by up to 0.01 Å, which is averaged out in the structure that is given."]}, "run_times": {"this_property": ["r²SCAN single point with independent-particle optics (20 atoms, 640 k-points, 99 empty bands, spin-polarised): 2.1 h on 16 vCPUs (AMD EPYC)."]}}